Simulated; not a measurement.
{"formula": "VCrB", "space_group": "Pnma", "property": "plasma frequency and Fermi velocity", "method": {"name": "r²SCAN", "program": "The DFT code and BoltzTraP2 26.3.1", "known_error": "In our tests on 28 metals, its plasma frequencies missed the measured ones by 13% in the median and were mostly too high, most of all in the magnets Fe and FeSn, at 1.7 and 2.6 times the measured."}, "notes": ["BoltzTraP2 interpolated the bands from 1904 irreducible k-points. The sums over the Fermi surface are at 300 K, without spin–orbit coupling. The plasma frequency is Drude's, unscreened. All electrons are taken to have one mean free path λ, which isn't calculated. Correlations that make electrons heavier are left out.", "The remaining notes are on the crystal's structure and ground state.", "r²SCAN puts the magnetic metals Cr, Fe and Co too low in energy beside many of their compounds, so one that has been made can seem unstable, most of all where that element is among its competing phases."], "values": {"plasma_frequency_eV": 3.36, "rms_fermi_velocity_1e5_m_per_s": 3.16, "resistivity_times_mean_free_path_1e-16_ohm_m2": 14.6, "lowest_plasma_frequency_eV": 2.88, "highest_plasma_frequency_eV": 3.58, "resistivity_times_mean_free_path_along_best_axis_1e-16_ohm_m2": 13.2, "resistivity_times_mean_free_path_along_worst_axis_1e-16_ohm_m2": 18.4}, "structure": {"cell": {"a": 5.732, "b": 2.963, "c": 6.965}, "sites": [["V", "4c", 0.0374, 0.25, 0.1697], ["Cr", "4c", 0.1397, 0.25, 0.5593], ["B", "4c", 0.2571, 0.25, 0.8587]], "relaxed_in": "r²SCAN", "starting_structure": "a calculated one from the Open Quantum Materials Database"}, "ground_state": {"method": "r²SCAN", "program": "dft", "energy_above_hull_meV_per_atom": 117, "magnetic_order": "none"}, "notes_on_the_results": {"notes": ["The plasma frequency is 3.58 eV along a, 3.57 along c and 2.88 along b, with a root mean square of 3.36. On their own k-mesh, these sums have 0.43 states per eV and atom at the Fermi level.", "The resistivity times λ is 13.2 × 10⁻¹⁶ Ω m² along a, 13.4 along c and 18.4 along b, with a harmonic mean of 14.6.", "The remaining notes are on the crystal's structure and ground state.", "Another structure of this formula, one from Alexandria in space group Cmcm, lies 36 meV per atom below the crystal."]}, "run_times": {"this_property": ["r²SCAN single point with band energies, 8 runs (12 atoms, 360 k-points): from 8 s (bands at 117 k-points) to 16 s (bands at 952 k-points) on 16 vCPUs (AMD EPYC), summing to 99 s.", "BoltzTraP2, band interpolation and Boltzmann transport, 4 runs (12 atoms, 8 bands): from 2 s (117 irreducible k-points) to 19 s (1,904 irreducible k-points) on 4 vCPUs (AMD EPYC), summing to 30 s.", "Together these used 28 vCPU-minutes."]}}